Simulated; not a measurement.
{"formula": "SrYZn2", "space_group": "P4/mmm", "property": "plasma frequency and Fermi velocity", "method": {"name": "r²SCAN", "program": "The DFT code and BoltzTraP2 26.3.1", "known_error": "In our tests on 28 metals, its plasma frequencies missed the measured ones by 13% in the median and were mostly too high, most of all in the magnets Fe and FeSn, at 1.7 and 2.6 times the measured."}, "notes": ["BoltzTraP2 interpolated the bands from 8721 irreducible k-points. The sums over the Fermi surface are at 300 K, without spin–orbit coupling. The plasma frequency is Drude's, unscreened. All electrons are taken to have one mean free path λ, which isn't calculated. Correlations that make electrons heavier are left out."], "structure": {"cell": {"a": 5.268, "c": 3.646}, "sites": [["Sr", "1a", 0, 0, 0], ["Y", "1c", 0.5, 0.5, 0], ["Zn", "2e", 0, 0.5, 0.5]], "relaxed_in": "r²SCAN", "starting_structure": "a calculated one from the Alexandria database"}, "values": {"plasma_frequency_eV": 3.91, "rms_fermi_velocity_1e5_m_per_s": 4.93, "resistivity_times_mean_free_path_1e-16_ohm_m2": 18.0, "lowest_plasma_frequency_eV": 3.58, "highest_plasma_frequency_eV": 4.5, "resistivity_times_mean_free_path_along_best_axis_1e-16_ohm_m2": 14.0, "resistivity_times_mean_free_path_along_worst_axis_1e-16_ohm_m2": 21.0}, "ground_state": {"method": "r²SCAN", "program": "dft", "energy_above_hull_meV_per_atom": 113, "magnetic_order": "none"}, "notes_on_the_results": {"notes": ["The plasma frequency is 3.58 eV in the ab plane and 4.50 along c, with a root mean square of 3.91. On their own k-mesh, these sums have 0.61 states per eV and atom at the Fermi level.", "The resistivity times λ is 21.0 × 10⁻¹⁶ Ω m² in the ab plane and 14.0 along c, with a harmonic mean of 18.0."]}, "run_times": {"this_property": ["r²SCAN single point with band energies, 8 runs (4 atoms, 432 k-points): from 11 s (bands at 84 k-points) to 26 s (bands at 320 k-points) on 4 vCPUs (Intel Xeon), summing to 2.6 min.", "r²SCAN single point with band energies, 7 runs (4 atoms, 432 k-points): from 9 s (bands at 1,254 k-points) to 18 s (bands at 1,638 k-points) on 16 vCPUs, summing to 89 s.", "BoltzTraP2, band interpolation and Boltzmann transport, 4 runs (4 atoms, 4 bands): from 4 s (84 irreducible k-points) to 15 s (1,254 irreducible k-points) on 4 vCPUs (AMD EPYC), summing to 30 s.", "BoltzTraP2, band interpolation and Boltzmann transport, 2 runs (4 atoms, 4 bands): 48 s (3,276 irreducible k-points) and 6.6 min (8,721 irreducible k-points) on 32 vCPUs.", "Together these used 4.5 vCPU-hours."]}}